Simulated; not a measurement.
{"formula": "CsCrP2S7", "space_group": "C2", "property": "relaxed structure and formation energy", "method": {"name": "r²SCAN", "program": "dft", "known_error": "On compounds other than oxides and halides in our tests, it missed measured formation enthalpies by 0.06 eV per atom and volumes by 1.6% on average. Its competing phases and elements may have used any of our builds. Put on one zero, their energies agreed within 0.13 meV per atom in nine of ten, but about one magnetic run in fifty ended in another state."}, "notes": ["A learned potential took the relaxation's first steps, and DFT finished it. No distortion of lower symmetry was looked for, except any that an order of spins or orbitals brings, so the crystal may be unstable against one.", "The hull is built from a list of measured and predicted phases of these elements, in the same method. Most of those were relaxed by a learned potential and then loosely by DFT, which in a few left the potential's cell as it was.", "In our tests the cohesive energies of 22 transition metals missed by 0.4 eV per atom on average, and a compound carries its elements' errors in proportion.", "A label such as S1 counts that element's sites, in the structure's order.", "Our list of phases has no other structure of this formula, so none was compared.", "Its gap is called direct or indirect in the zone of the magnetic cell, which is twice as large as the crystal's primitive cell and folds its bands.", "r²SCAN can choose the wrong magnetic order, or give one to a crystal that really has none."], "caution": "Some of these results are doubtful; see the notes after them.", "structure": {"cell": {"a": 8.635, "b": 9.656, "c": 6.95, "beta": 96.97}, "sites": [["Cs", "2a", 0, 0, 0], ["Cr", "2b", 0, 0.589, 0.5], ["P", "4c", 0.2007, 0.2411, 0.5715], ["S", "2b", 0, 0.1116, 0.5], ["S", "4c", 0.1419, 0.4149, 0.706], ["S", "4c", 0.1621, 0.618, 0.2425], ["S", "4c", 0.1805, 0.7591, 0.6606]], "relaxed_in": "r²SCAN", "before_relaxation": {"source": "a measured one from the Crystallography Open Database", "space_group": "C2", "cell": {"a": 8.587, "b": 9.546, "c": 6.75, "beta": 97.57}, "sites": [["Cs", "2a", 0, 0, 0], ["Cr", "2b", 0, 0.5912, 0.5], ["P", "4c", 0.1994, 0.2423, 0.5753], ["S", "2b", 0, 0.1101, 0.5], ["S", "4c", 0.1381, 0.4153, 0.7166], ["S", "4c", 0.1594, 0.6193, 0.2337], ["S", "4c", 0.1839, 0.7628, 0.6648]]}}, "values": {"formation_energy_eV_per_atom": -0.747, "energy_above_hull_meV_per_atom": 0, "cohesive_energy_eV_per_atom": 3.62, "band_gap_eV": 2.17, "gap_is_direct": false, "least_direct_gap_eV": 2.2, "density_g_per_cm3": 2.72, "volume_Å3_per_atom": 26.14, "magnetic_order": "antiferromagnetic", "kind_of_order_is_decided_in_this_method": true, "net_moment_μB_per_formula_unit": 0.0, "dimensions_of_bonding": 3, "is_polar": true, "nearest_neighbours_Å": {"P–S": 2.02, "Cr–S": 2.42, "Cs–S": 3.59}, "neighbours": {"Cs": "12 S at 3.59 to 4.23 Å [2 more S at 4.73 Å]", "Cr": "6 S (2 at 2.42 and 4 at 2.44 Å) [CrS₆ octahedron, angles 82 to 103°]", "P": "4 S (2 at 2.02, 1 at 2.03 and 1 at 2.15 Å)", "S1": "2 P at 2.15 Å (109° apart) and 2 Cs at 3.64 Å", "S2": "1 P at 2.02 Å, 1 Cr at 2.44 Å (P–S–Cr 116°) and 1 Cs at 3.59 Å", "S3": "1 P at 2.03 Å, 1 Cr at 2.42 Å (P–S–Cr 87°) and 2 Cs at 3.72 and 4.22 Å", "S4": "1 P at 2.02 Å, 1 Cr at 2.44 Å (P–S–Cr 86°) and 2 Cs at 3.78 and 4.23 Å"}, "shortest_distances_of_other_pairs_Å": {"Cs–P": 4.31}, "lowest_mixture_of_other_formulas": [{"formula": "CrPS4", "space_group": "C2/m", "share_of_atoms": 0.545, "formation_energy_eV_per_atom": -0.62, "structure_is_from": "the Materials Project"}, {"formula": "Cs2P2S6", "space_group": "Immm", "share_of_atoms": 0.455, "formation_energy_eV_per_atom": -0.846, "structure_is_from": "the Materials Project"}], "energy_above_that_mixture_meV_per_atom": -24}, "measured": ["Measured at 290 K: a = 8.587 Å, b = 9.546 Å, c = 6.750 Å and β = 97.57° (Kim et al., Acta Crystallographica E, 2010; COD 2228057). The relaxed volume is 4.9% larger. In the measured cell, the relaxed fractional coordinates put every atom within 0.09 Å of its measured place.", "Measured: volume 24.93 Å³/atom (290 K, diffraction)."], "notes_on_the_results": {"notes": ["Through its 6 S, Cr shares edges with 2 P, and corners with 2 P. Through its 4 S, P shares an edge with 1 Cr, and corners with 1 Cr and 1 P (P–S–P 109°). That count leaves out Cs.", "The formation energy is relative to bcc Cs, antiferromagnetic bcc Cr, black P (measured enthalpies usually start from red P or else from white P, which lies higher) and orthorhombic S₈.", "Without a U, the gap in r²SCAN of a compound with moments on an open d shell can be several times too narrow."]}, "run_times": {"relaxation_and_ground_state": ["r²SCAN single point, 7 runs: from 10 s (11 atoms, 36 k-points, light settings) to 25 s (22 atoms, 18 k-points, spin-polarised, light settings) on 4 vCPUs (AMD EPYC), summing to 1.8 min.", "r²SCAN single point, 7 runs (spin-polarised): from 8 s (22 atoms, 21 k-points, light settings) to 25 s (22 atoms, 72 k-points) on 16 vCPUs (AMD EPYC), summing to 96 s.", "r²SCAN relaxation (11 atoms, 32 k-points, spin-polarised, 7 steps): 22 s on 16 vCPUs (AMD EPYC).", "r²SCAN single point with band energies, 2 runs (22 atoms, 72 k-points, spin-polarised): 42 s (bands at 40 k-points) and 58 s (bands at 69 k-points) on 16 vCPUs (AMD EPYC).", "Together these used 65 vCPU-minutes."]}}